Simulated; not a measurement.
{"series": "C adatoms on metals' fcc (100) faces", "what_changes": "the substrate's metal", "about": "These values are gathered from the members' own records, and the series may have further members that aren't given here. A pair of members is compared in the methods that have both. The methods disagree on it if two put it in opposite orders, each by more than any stated margin, and it's otherwise too close to tell if one is within that margin. Signs are counted likewise. A percentage is null where the mean size is within the margin. Agreement between methods doesn't show that they're right.", "quantities": [{"quantity": "barrier for hopping, in the easiest direction, in eV", "methods_and_checks": ["Plane-wave PAW in the DFT code. Sites and paths were searched on a learned potential that was corrected to each member's first method, and were converged in every semilocal one, while any hybrid's values are single points. A barrier for hopping is the highest saddle on the lowest route that was found from the adatom's lowest site to a copy of it, less that site's energy. On flat faces, mostly of metals, r²SCAN+rVV10's barriers have a median error of 26% against 87 measurements, which misses our mark of 20%."], "members": [{"member": "Al(100)", "r²SCAN+rVV10": 0.916, "PBEsol": 0.758, "RPBE": 0.649}, {"member": "fcc Co(100)", "RPBE": 1.787, "r²SCAN+rVV10": 1.607}, {"member": "Rh(100)", "note": "Its own record lists a doubt.", "r²SCAN+rVV10": 1.432, "PBEsol": 1.605, "RPBE": 1.332}, {"member": "Pd(100)", "note": "Its own record lists a doubt.", "PBEsol": 1.25, "r²SCAN+rVV10": 1.13, "RPBE": 1.024}, {"member": "Ir(100)", "r²SCAN+rVV10": 1.051, "PBEsol": 1.174, "RPBE": 0.936}, {"member": "Au(100)", "r²SCAN+rVV10": 0.607, "PBEsol": 0.698, "RPBE": 0.45}], "agreement": {"margin": 0.02, "RPBE against r²SCAN+rVV10": {"on_each_member's_sign": {"agree": 6, "disagree": 0}, "on_each_pair's_order": {"agree": 15, "disagree": 0}, "mean_difference": -0.0942, "mean_absolute_difference_as_percent_of_the_mean_size": 13.7, "mean_absolute_difference_in_changes_between_members_as_percent_of_their_mean_size": 36.4}, "PBEsol against r²SCAN+rVV10": {"on_each_member's_sign": {"agree": 5, "disagree": 0}, "on_each_pair's_order": {"agree": 10, "disagree": 0}, "mean_difference": 0.0698, "mean_absolute_difference_as_percent_of_the_mean_size": 12.9, "mean_absolute_difference_in_changes_between_members_as_percent_of_their_mean_size": 37.2}}}, {"quantity": "adsorption energy, in eV", "methods_and_checks": ["Plane-wave PAW in the DFT code. Sites and paths were searched on a learned potential that was corrected to each member's first method, and were converged in every semilocal one, while any hybrid's values are single points. An adsorption energy is from the clean slab and the free atom, and is negative where the atom binds. Against 26 measured adsorption energies of metal atoms, nearly all on metals, r²SCAN+rVV10's median error is 26% (0.53 eV; always guessing the measured median gives 15%), and it binds too strongly in 21. That misses our mark of 10%."], "members": [{"member": "Al(100)", "r²SCAN+rVV10": -7.012, "PBEsol": -7.581, "RPBE": -6.649}, {"member": "fcc Co(100)", "RPBE": -7.377, "r²SCAN+rVV10": -7.159}, {"member": "Ni(100)", "RPBE": -7.664, "r²SCAN+rVV10": -8.022}, {"member": "Rh(100)", "note": "Its own record lists a doubt.", "r²SCAN+rVV10": -8.187, "PBEsol": -8.84, "RPBE": -7.715}, {"member": "Pd(100)", "note": "Its own record lists a doubt.", "PBEsol": -8.758, "r²SCAN+rVV10": -7.935, "RPBE": -7.539}, {"member": "Ag(100)", "note": "Its own record lists a doubt.", "r²SCAN+rVV10": -4.116, "PBEsol": -4.916, "RPBE": -3.783}, {"member": "Ir(100)", "r²SCAN+rVV10": -7.951, "PBEsol": -8.58, "RPBE": -7.454}, {"member": "Au(100)", "r²SCAN+rVV10": -4.521, "PBEsol": -5.427, "RPBE": -4.204}], "agreement": {"margin": 0.02, "all methods": {"on_each_member's_sign": {"agree": 8, "disagree": 0}, "on_each_pair's_order": {"agree": 27, "disagree": 0, "too_close_to_tell": 1}}, "RPBE against r²SCAN+rVV10": {"on_each_member's_sign": {"agree": 8, "disagree": 0}, "on_each_pair's_order": {"agree": 27, "disagree": 0, "too_close_to_tell": 1}, "mean_difference": 0.315, "mean_absolute_difference_as_percent_of_the_mean_size": 5.4, "mean_absolute_difference_in_changes_between_members_as_percent_of_their_mean_size": 12.0}, "PBEsol against r²SCAN+rVV10": {"on_each_member's_sign": {"agree": 6, "disagree": 0}, "on_each_pair's_order": {"agree": 14, "disagree": 0, "too_close_to_tell": 1}, "mean_difference": -0.73, "mean_absolute_difference_as_percent_of_the_mean_size": 11.0, "mean_absolute_difference_in_changes_between_members_as_percent_of_their_mean_size": 7.6}}}]}